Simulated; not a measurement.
{"formula": "PdAuIn4", "space_group": "P4/mmm", "property": "Bader charges", "method": {"name": "r²SCAN, with Bader's analysis of the density", "program": "our DFT code", "known_error": "In our tests on over 100 crystals, our DFT code's and VASP's mean charges of an element differed by 0.01 e in the median, and by about 0.3 e at most, in perchlorates, where our DFT code's match a calculation with all the electrons."}, "notes": ["A Bader charge is not an oxidation state: in a salt it's usually smaller, and in an alloy it also counts how the atoms share the space.", "Our own script averages the atoms' charges, and gives any maximum of the density on a bond between two like atoms of a non-metal or metalloid to those atoms.", "Electrons between the atoms, as in an electride, count as an atom's unless the density has a maximum there.", "The values leave out spin–orbit coupling."], "values": {"mean_charges_e": {"Pd": -0.93, "Au": -1.12, "In": 0.51}, "mean_basin_volumes_Å3": {"Pd": 22.2, "Au": 26.3, "In": 21.8}}, "structure": {"cell": {"a": 4.568, "c": 6.511}, "sites": [["Pd", "1a", 0, 0, 0], ["Au", "1d", 0.5, 0.5, 0.5], ["In", "4i", 0, 0.5, 0.2414]], "relaxed_in": "r²SCAN", "starting_structure": "a calculated one from the Alexandria database"}, "ground_state": {"method": "r²SCAN", "program": "our DFT code", "energy_above_hull_meV_per_atom": 3, "magnetic_order": "none"}, "run_times": {"this_property": ["Our DFT code, r²SCAN single point with Bader charges (6 atoms, 640 k-points): 20 s on 4 vCPUs (AMD EPYC)."]}}